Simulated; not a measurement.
{"formula": "Cs2BeS2", "space_group": "P2_1/c", "property": "refractive index and optical absorption", "method": {"name": "r²SCAN+rVV10 by independent particles, moved to HSE06's gap, without excitons, local fields, phonons or spin–orbit coupling", "program": "dft", "known_error": "In our tests on 54 crystals with direct gaps over 1.2 eV, it missed the refractive index measured below the gap by 3% on average, while Abbe numbers were about a quarter too high, and absorption near the edge was often only half the measured."}, "notes": ["The onsets share the error of HSE06's gap. In our tests on 150 semiconductors to which it gave 1 to 4 eV, HSE06 missed the measured gap by 0.3 eV on average, and was up to about 1 eV too narrow in ionic ones.", "The remaining notes are on the crystal's structure and ground state.", "The gap in r²SCAN+rVV10 is typically 20 to 30% too narrow, by our tests."], "caution": "The crystal's structure or ground state is in some doubt; see the notes after the results.", "structure": {"cell": {"a": 9.32, "b": 7.033, "c": 13.176, "beta": 132.19}, "sites": [["Cs", "4e", 0.0224, 0.1804, 0.3826], ["Cs", "4e", 0.358, 0.1052, 0.2651], ["Be", "4e", 0.359, 0.5719, 0.4787], ["S", "4e", 0.1444, 0.6883, 0.4516], ["S", "4e", 0.4835, 0.6613, 0.4056]], "relaxed_in": "r²SCAN+rVV10", "starting_structure": "a guess, made by putting other elements into another crystal's structure, and relaxing or resizing it with learned potentials"}, "values": {"refractive_index_at_long_wavelengths": 1.88, "electronic_permittivity": 3.55, "refractive_index_at_589_nm": 1.94, "refractive_index_at_589_nm_by_polarisation": {"nearly perpendicular to the ab plane": 1.91, "along b": 1.93, "at 4° from a": 1.97}, "birefringence_at_long_wavelengths": 0.051, "birefringence_at_589_nm": 0.06, "abbe_number": 22, "onset_of_direct_absorption_at_1_per_μm_eV": 4.19, "onset_above_band_gap_eV": 0.35, "onset_of_direct_absorption_at_10_per_μm_eV": 4.67, "direct_absorption_at_589_nm_per_μm": 0, "efficiency_of_an_ideal_solar_cell_0.5_μm_thick_by_direct_absorption_percent": 0.0}, "ground_state": {"method": "r²SCAN+rVV10", "program": "dft", "energy_above_hull_meV_per_atom": 0, "magnetic_order": "none"}, "notes_on_the_results": {"notes": ["Every transition is moved up by 0.58 eV, which makes the least direct gap 3.98 eV, as in HSE06. The band gap in HSE06 is 3.85 eV, and without phonons nothing is absorbed between the two.", "The transition across r²SCAN+rVV10's least direct gap, at Γ, is forbidden or nearly so: its Kane energy 2|p|²/m is under 0.01 eV. The first transition at that point whose mean Kane energy is 1 eV or more lies 0.81 eV higher.", "Some polarisation reaches 1 per μm at 4.16 eV, and at 4.26 eV all of them do, a spread of 0.10 eV. The first polarisation lies at 26° from c and the last at 30° from a, 76° apart.", "Up to 11 eV, the mean ε₂, smoothed by 0.1 eV, has a peak of 4.1 at 6.5 eV.", "The remaining notes are on the crystal's structure and ground state.", "Learned potentials relaxed some other structures of this formula and put them higher, and DFT didn't calculate them, so one may still be lower."]}, "run_times": {"this_property": ["HSE06 single point with band energies (20 atoms, 12 k-points, bands at 7 k-points): 29 s on 16 vCPUs (Intel Xeon).", "r²SCAN+rVV10 single point with independent-particle optics (20 atoms, 32 k-points, 16-point k-mesh for the optics, 175 bands, k·p interpolation between the k-points): 53 s on 16 vCPUs (Intel Xeon).", "r²SCAN+rVV10 single point with independent-particle optics (20 atoms, 32 k-points, 1 k-point for the optics, 46 empty bands): 23 s on 16 vCPUs (Intel Xeon).", "Together these used 28 vCPU-minutes."]}}